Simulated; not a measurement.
{"formula": "Mn2SiO4", "space_group": "Pnma", "property": "relaxed structure and ground state", "method": {"name": "rev-vdW-DF2", "program": "VASP 6.6.1", "in_general": "The crystal is relaxed with density functional theory in VASP, a plane-wave PAW code, using rev-vdW-DF2, a nonlocal van der Waals functional, with spin. DFT starts from a learned potential's guess (PET-MAD or PET-OMat) where that lies near the starting structure, and from the starting structure too where the guess goes far. A few collinear magnetic orders are tried wherever a moment survives, and the relaxation keeps the starting symmetry unless such an order lowers it. All this is at 0 K, for perfectly ordered crystals, without zero-point energy, spin–orbit coupling or a Hubbard U. VASP gives the energies, forces and stresses, and our own optimiser moves the atoms and the cell, with the stress corrected for the finite cutoff.", "caveats": ["This functional's exchange is a GGA's, which makes a magnetic insulator's gap far too narrow, or closes it. In our test rev-vdW-DF2 gave NiCl₂ 1.0 eV, where HSE06 gave 4.2."]}, "notes": ["This functional's exchange is a GGA's, which makes a magnetic insulator's gap far too narrow, or closes it. In our test rev-vdW-DF2 gave NiCl₂ 1.0 eV, where HSE06 gave 4.2."], "structure": {"cell": {"a": 10.517, "b": 6.255, "c": 4.91}, "sites": [["Mn", "4a", 0, 0, 0], ["Mn", "4c", 0.2169, 0.25, 0.4821], ["Si", "4c", 0.4026, 0.25, 0.9267], ["O", "4c", 0.0485, 0.25, 0.7119], ["O", "4c", 0.4057, 0.25, 0.2593], ["O", "8d", 0.1649, 0.5388, 0.2841]], "relaxed_in": "rev-vdW-DF2", "starting_structure": "a measured one from the Crystallography Open Database", "before_relaxation": {"space_group": "Pnma", "cell": {"a": 10.6, "b": 6.258, "c": 4.903}, "sites": [["Mn", "4a", 0, 0, 0], ["Mn", "4c", 0.2197, 0.25, 0.488], ["Si", "4c", 0.4034, 0.25, 0.9275], ["O", "4c", 0.044, 0.25, 0.711], ["O", "4c", 0.4069, 0.25, 0.2577], ["O", "8d", 0.1636, 0.5417, 0.2874]]}}, "values": {"volume_Å3_per_atom": 11.54, "density_g_per_cm3": 4.15, "formation_energy_eV_per_atom": -2.061, "band_gap_eV": 1.28, "least_direct_gap_eV": 1.34, "magnetic_order": "antiferromagnetic", "net_spin_moment_μB_per_formula_unit": 0.0, "largest_atomic_spin_moment_μB": 4.11}, "measured": ["Measured at an unlisted temperature: a = 10.600 Å, b = 6.258 Å and c = 4.903 Å (Yamazaki and Toraya, Journal of Applied Crystallography, 1999; COD 9015849). The relaxed volume is 0.7% smaller. In the measured cell, the relaxed fractional coordinates put every atom within 0.05 Å of its measured place."], "notes_on_the_results": {"notes": ["Relaxed Mn₂SiO₄: space group Pnma, 28 atoms in the primitive cell, 11.54 Å³ per atom, 4.15 g/cm³", "Neighbours: Mn1 has 6 O (2 at 2.17, 2 at 2.20 and 2 at 2.24 Å) [MnO₆ octahedron, angles 72 to 108°]. Mn2 has 6 O at 2.10 to 2.34 Å [MnO₆ octahedron, uneven bonds, angles 69 to 117°]. Si has 4 O (1 at 1.63, 2 at 1.66 and 1 at 1.68 Å) [SiO₄ tetrahedron, angles 103 to 116°]. O1 has 1 Si at 1.68 Å and 3 Mn (1 at 2.10 and 2 at 2.17 Å). O2 has 1 Si at 1.63 Å and 3 Mn (2 at 2.20 and 1 at 2.27 Å). O3 has 1 Si at 1.66 Å and 3 Mn (1 at 2.12, 1 at 2.24 and 1 at 2.34 Å). The shortest Mn–Si distance is 2.81 Å, Mn–Mn 3.13 Å and Si–Si 3.81 Å.", "Formation energy: −2.061 eV per atom, from antiferromagnetic γ-Mn (space group I4/mmm, not its usual form), Si (space group Fd-3m) and O₂ molecules.", "Magnetism: antiferromagnetic, with no net moment. Spins are parallel out to 3.36 Å, and opposed in all of the Mn1–Mn2 pairs at 3.64 Å and in all at 3.76 Å. The spins form alternating (001) layers, 2.5 Å apart. The moments within atomic spheres, whose radii are about 0.4 of each atom's shortest bond and so grow with it, are Mn1 ±4.11, Mn2 ±4.04, O1 ±0.04, O2 ±0.09 μB.", "This is the lowest state found from 35 collinear starts. On the structure relaxed from parallel spins, rougher runs with fewer k-points give the states these energies in meV per Mn, by the share of pairs that are opposed: this order (none of Mn1–Mn1 at 3.13 Å and all of Mn1–Mn2 at 3.68 Å), −67; all of Mn1–Mn1 at 3.13 Å, half of Mn1–Mn2 at 3.68 Å, all of Mn1–Mn1 at 5.83 Å and all at 5.85 Å, −66; all of Mn1–Mn1 at 3.13 Å, half of Mn1–Mn2 at 3.68 Å, all of Mn1–Mn1 at 5.83 Å and none at 5.85 Å, −66; parallel, 0. With each relaxed and with the full k-points, this state lies 71 meV per Mn below parallel spins. The list leaves out further states, from −65 up.", "By our own fit to the orders' energies, the Mn1–Mn1 pairs at 3.13 Å favour opposed spins, yet this order has them parallel. So a non-collinear order, which this search leaves out, is likely to be lower.", "Band gap (rev-vdW-DF2): 1.28 eV, indirect, from the zone-boundary point k = (0, 0, 0.5) to Γ. The least direct gap is 1.34 eV, at Γ. Here k is in the reciprocal axes of the conventional cell."]}, "run_times": {"this_calculation": ["The learned potential PET-OMat, first guess at the structure, which DFT may not use (28 atoms): 11 s on 4 vCPUs (Intel Xeon).", "VASP, rev-vdW-DF2 single point, 41 runs (spin-polarised): from 2.1 min (28 atoms, 36 k-points, light settings) to 16 min (56 atoms, 16 k-points, light settings) on 32 vCPUs, summing to 3.2 h.", "The learned potential PET-OMat, finite-difference Hessian to precondition DFT's relaxation, 3 runs (28 atoms): 9 to 12 s each on 4 vCPUs, summing to 31 s.", "VASP, rev-vdW-DF2 relaxation, 3 runs (28 atoms, spin-polarised): from 7.7 min to 13 min (both of those: 18 k-points, 4 steps) on 32 vCPUs (Intel Xeon), summing to 31 min.", "VASP, rev-vdW-DF2 single point with band energies (28 atoms, 72 k-points, bands at 109 k-points, spin-polarised): 18 min on 32 vCPUs (Intel Xeon).", "Together these used 129 vCPU-hours."]}}